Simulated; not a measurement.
{"formula": "CaCu3Rh4O12", "space_group": "Im-3", "property": "phonon-limited electrical resistivity", "method": {"name": "An attempt at harmonic phonons and their coupling to the electrons by linear response in r²SCAN, without spin–orbit coupling", "program": "dft", "known_error": "In our tests, several metals that have been made had an imaginary phonon in PBEsol, and of the 48 that didn't, three had one in r²SCAN."}, "notes": ["The run wasn't on the structure given, but on the one to which it relaxes again in r²SCAN without moments.", "The remaining notes are on the crystal's structure and ground state.", "The measured crystal that matches it was made under high pressure, and may be only metastable at normal pressure.", "r²SCAN binds monovalent Cu in oxides too weakly against divalent Cu and the metal, by about 0.1 eV for each Cu atom in our test against measurement. So it makes Cu₂O unstable against CuO and Cu, though the real one is stable.", "Without a U, r²SCAN can turn an insulating oxide or halide with moments into a metal.", "r²SCAN can give a metal moments that are too large, or that the real one lacks, and can choose the wrong order."], "caution": "The crystal's structure or ground state is in some doubt; see the notes after the results.", "structure": {"cell": {"a": 7.387}, "sites": [["Ca", "2a", 0, 0, 0], ["Cu", "6b", 0, 0.5, 0.5], ["Rh", "8c", 0.25, 0.25, 0.25], ["O", "24g", 0, 0.1672, 0.3108]], "relaxed_in": "r²SCAN", "starting_structure": "a measured one from the Crystallography Open Database"}, "values": {"resistivity_300K_microohm_cm": null}, "ground_state": {"method": "r²SCAN", "program": "dft", "energy_above_hull_meV_per_atom": 9, "magnetic_order": "ferromagnetic"}, "notes_on_the_results": {"notes": ["No value is given. The ground state has moments, which a run in PBEsol didn't keep, and this calculation is of the crystal without them.", "In r²SCAN it has an imaginary harmonic phonon, of 10.4i meV at Γ. The crystal may distort, or be held by its atoms' own motion, or the functional may be wrong. Over the three modes of that frequency, O has 100% of the atoms' mean square displacement. Of the mean square motion between O and its nearest neighbours (Cu and Rh), nearly all is across the bonds.", "The remaining notes are on the crystal's structure and ground state.", "The Rh ions lie on a symmetry axis and, by a rough count from the net moment, may have their d level partly filled. Uniform strains that split it led to no clearly lower state, but no run started from a Jahn–Teller distortion that alternates from ion to ion. So r²SCAN could have missed a gap that needs such a distortion, or an order of the orbitals or charges."]}, "run_times": {"this_property": ["r²SCAN single point, 2 runs (20 atoms): 10 s (4×4×4 k-mesh) and 38 s (8×8×8 k-mesh) on 4 vCPUs (Intel Xeon).", "r²SCAN relaxation (20 atoms, 6×6×6 k-mesh, 4 steps): 15 s on 16 vCPUs (Intel Xeon).", "r²SCAN DFPT electron–phonon coupling with its ground state, Boltzmann resistivity and Eliashberg equations, stopped early after an imaginary phonon (20 atoms, 6×6×6 k-mesh, 2×2×2 q-mesh): 4.5 min on 60 vCPUs (Intel Xeon).", "Together these used 4.7 vCPU-hours."]}}